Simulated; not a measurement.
{"material": "amorphous GaNbO₄ on GaN", "family": "amorphous insulators on GaN and silicon carbide", "design": {"channel": "GaN", "host": "Nb", "guest": "Ga", "share": 0.5, "nitrogen": 0}, "what": "one cell of amorphous GaNbO₄", "formula": "Ga18Nb18O72", "method": "Quenched from the melt with the learned potential PET-MAD, which also gave the vibrations, and relaxed with its cell in r²SCAN (our DFT code). The gap with vibrations is from one snapshot, so its difference from the gap at rest is noisy. A gap is at Γ. It passes over one filled level for every 20 anions, and up to as many empty ones that are spread over fewer than ten atoms. Our DFT code is version 0.2.0, and VASP is version 6.6.1, in our patched build r10. PET-MAD gives forces in two ways, as the gradient of its energy and by a quicker direct prediction, which needn't agree with it. This cell was quenched with the gradient, and the glasses in the method's own check against measurements with the direct forces. The optical permittivity is from r²SCAN in VASP.", "check_against_measurements": {"summary": "Barriers for holes were compared with 18 photoemission values from three groups, mostly of simple oxides on GaN. A change of insulator within one group's values was 0.63 eV off, against 1.03 eV for predicting no change, but among the metal oxides alone it was hardly better than predicting no change. Barriers for electrons failed the same check (1.6 eV off, no better than no change), and oxynitrides, the interface's own dipole and the other properties are unchecked.", "properties": {"barrier for holes": {"bar": "missed, with an error in a change of 0.63 eV, where 0.5 was allowed and predicting no change gives 1.03", "least_change_taken_as_resolved": "0.65 eV"}}, "failed": {"barrier for electrons": "an error in a change of 1.63 eV, against a bar of 0.50 and 1.60 for predicting no change"}}, "known_limit": "Against 12 measured cases on GaN and SiC, ten of this method's conduction edges were within about 0.8 eV, as often high as low. MgO's was about 3 eV too low, and that of an oxide of Al and Ti 1.5 eV too high. So a change in the barrier for electrons between insulators was no better than predicting none.", "caveats": ["By our own rule, a cell is partly crystallised if its cations' strongest Bragg peak is over half a perfect crystal's. Glassy ones have 0.15 to 0.4 of it, and some lie between.", "The hybrid's gaps of these glasses can miss those of real films by about 2 eV either way. Silica's is 9.9 eV against a measured 8.9 (Afanas'ev and Stesmans, 2000), and MgO's barriers on GaN are 2.3 eV for holes and 0.1 for electrons, against a measured 1.2 and 2.8 (Supardan and colleagues, 2019)."], "quench_ps": 15.0, "partly_crystallised": false, "density_g_cm3": 4.357, "optical_permittivity_zz": 3.852, "gap_ev": {"r2scan": 3.65, "hse06": 4.732, "dielectric_dependent_pbe0": 5.588, "dielectric_dependent_pbe0_with_vibrations": 5.46}, "cations": {"Ga": {"anions_around": 4.333, "median_bond_angstrom": 1.863}, "Nb": {"anions_around": 5.611, "median_bond_angstrom": 1.958}}, "largest_force_left_ev_angstrom": 0.058, "structure_from_learned_potential": {"lattice_angstrom": [[11.613, 0.0, 0.0], [0.0, 11.613, 0.0], [0.0, 0.0, 11.613]], "sites_fractional": [["Nb", 0.7247, 0.733, 0.4622], ["Ga", 0.2666, 0.3083, 0.125], ["Nb", 0.9116, 0.6207, 0.0372], ["O", 0.2804, 0.635, 0.3424], ["Ga", 0.3485, 0.1029, 0.3048], ["O", 0.4747, 0.7221, 0.2225], ["Ga", 0.5811, 0.4002, 0.7963], ["O", 0.3572, 0.5434, 0.5341], ["O", 0.6899, 0.5785, 0.3752], ["O", 0.3876, 0.7336, 0.8988], ["O", 0.2558, 0.2941, 0.9683], ["Nb", 0.8122, 0.3158, 0.9897], ["O", 0.8202, 0.4766, 0.0509], ["O", 0.9302, 0.4814, 0.6793], ["O", 0.5336, 0.4184, 0.494], ["O", 0.9329, 0.217, 0.7078], ["O", 0.1812, 0.0825, 0.282], ["O", 0.3928, 0.9285, 0.0733], ["Ga", 0.7243, 0.0672, 0.1189], ["Nb", 0.1267, 0.9465, 0.3767], ["Ga", 0.5012, 0.8668, 0.1744], ["Ga", 0.0637, 0.1578, 0.1988], ["O", 0.6583, 0.394, 0.9385], ["O", 0.927, 0.6542, 0.891], ["Nb", 0.6132, 0.1365, 0.8506], ["O", 0.0089, 0.7441, 0.69], ["O", 0.4801, 0.5539, 0.04], ["Ga", 0.1978, 0.5548, 0.0377], ["Nb", 0.2552, 0.6736, 0.506], ["O", 0.2461, 0.7195, 0.6803], ["O", 0.1697, 0.8033, 0.4353], ["O", 0.3949, 0.2227, 0.4001], ["O", 0.1338, 0.2983, 0.2134], ["O", 0.2818, 0.9011, 0.8491], ["O", 0.6351, 0.444, 0.1791], ["Nb", 0.9632, 0.6163, 0.6024], ["O", 0.8788, 0.6765, 0.4736], ["Nb", 0.9432, 0.1072, 0.5949], ["O", 0.6703, 0.829, 0.3451], ["Nb", 0.6409, 0.5343, 0.0455], ["Nb", 0.6201, 0.4435, 0.3445], ["O", 0.949, 0.3389, 0.9142], ["O", 0.1506, 0.8647, 0.0529], ["O", 0.0517, 0.2219, 0.5184], ["O", 0.8344, 0.9745, 0.0542], ["Nb", 0.0683, 0.323, 0.3936], ["Nb", 0.9025, 0.8328, 0.7838], ["O", 0.2814, 0.6818, 0.0945], ["O", 0.6327, 0.6148, 0.8894], ["O", 0.8081, 0.2183, 0.1137], ["O", 0.3627, 0.1772, 0.1545], ["Nb", 0.0081, 0.9236, 0.0766], ["O", 0.4438, 0.0952, 0.8901], ["O", 0.7264, 0.6701, 0.0802], ["O", 0.6384, 0.9062, 0.1117], ["O", 0.139, 0.3814, 0.7515], ["O", 0.9563, 0.2066, 0.3073], ["O", 0.1126, 0.5977, 0.5416], ["O", 0.3454, 0.3238, 0.6306], ["O", 0.2189, 0.3867, 0.422], ["O", 0.5976, 0.1201, 0.0324], ["Ga", 0.6269, 0.933, 0.634], ["O", 0.551, 0.9904, 0.5051], ["O", 0.3826, 0.9616, 0.6725], ["Ga", 0.9852, 0.3559, 0.7592], ["Nb", 0.3715, 0.7922, 0.7372], ["Ga", 0.2936, 0.8222, 0.9995], ["O", 0.8012, 0.6862, 0.6955], ["O", 0.4594, 0.6333, 0.7329], ["O", 0.0259, 0.9212, 0.2509], ["O", 0.6324, 0.5064, 0.6944], ["O", 0.5566, 0.8224, 0.7267], ["O", 0.3885, 0.7804, 0.5385], ["Ga", 0.3991, 0.9367, 0.5164], ["Nb", 0.3731, 0.5969, 0.2194], ["Ga", 0.8057, 0.1913, 0.352], ["O", 0.4828, 0.9961, 0.2747], ["O", 0.7549, 0.8176, 0.8679], ["O", 0.2472, 0.1745, 0.7716], ["O", 0.7435, 0.8619, 0.5586], ["O", 0.6071, 0.6745, 0.5609], ["O", 0.0384, 0.0824, 0.0688], ["O", 0.9099, 0.7756, 0.0968], ["O", 0.4281, 0.4197, 0.8303], ["O", 0.7198, 0.0756, 0.2827], ["O", 0.5719, 0.2503, 0.7508], ["Ga", 0.3226, 0.0444, 0.7971], ["Ga", 0.7545, 0.8305, 0.0337], ["Ga", 0.6191, 0.9799, 0.359], ["Nb", 0.3675, 0.3588, 0.4832], ["O", 0.91, 0.9712, 0.6929], ["O", 0.9744, 0.4356, 0.4188], ["O", 0.7171, 0.3187, 0.3643], ["O", 0.2497, 0.5231, 0.896], ["O", 0.9846, 0.8876, 0.9026], ["O", 0.6616, 0.0273, 0.7513], ["Ga", 0.4409, 0.0818, 0.0512], ["Ga", 0.4017, 0.5718, 0.89], ["O", 0.2831, 0.4649, 0.1435], ["O", 0.4537, 0.477, 0.3002], ["Ga", 0.5071, 0.5507, 0.5937], ["O", 0.0509, 0.5622, 0.0857], ["Nb", 0.6499, 0.6807, 0.7492], ["Nb", 0.2732, 0.3305, 0.8126], ["O", 0.297, 0.992, 0.4172], ["O", 0.8191, 0.1273, 0.5011], ["O", 0.7579, 0.1981, 0.8866], ["O", 0.0411, 0.001, 0.4951]]}, "structure_after_r2scan": {"lattice_angstrom": [[11.741, -0.106, 0.172], [-0.106, 11.511, 0.054], [0.172, 0.054, 11.507]], "sites_fractional": [["Nb", 0.7288, 0.7325, 0.4566], ["Ga", 0.2687, 0.3064, 0.1242], ["Nb", 0.9108, 0.617, 0.0427], ["O", 0.2789, 0.6332, 0.3428], ["Ga", 0.3488, 0.1053, 0.3061], ["O", 0.4741, 0.7204, 0.2225], ["Ga", 0.5824, 0.4, 0.7957], ["O", 0.3604, 0.5476, 0.532], ["O", 0.6885, 0.579, 0.3688], ["O", 0.3904, 0.7349, 0.9008], ["O", 0.2558, 0.2905, 0.9685], ["Nb", 0.8114, 0.3169, 0.9896], ["O", 0.814, 0.475, 0.0586], ["O", 0.9311, 0.4792, 0.6769], ["O", 0.535, 0.4191, 0.4975], ["O", 0.9335, 0.215, 0.7106], ["O", 0.1822, 0.0826, 0.2807], ["O", 0.3902, 0.9297, 0.0766], ["Ga", 0.7242, 0.0666, 0.116], ["Nb", 0.1264, 0.9468, 0.3783], ["Ga", 0.4976, 0.867, 0.1733], ["Ga", 0.0632, 0.1552, 0.2011], ["O", 0.6607, 0.3963, 0.9362], ["O", 0.9203, 0.6535, 0.8945], ["Nb", 0.6159, 0.1374, 0.8472], ["O", 0.0072, 0.7425, 0.6863], ["O", 0.4763, 0.5527, 0.0473], ["Ga", 0.1986, 0.5548, 0.0401], ["Nb", 0.2582, 0.6762, 0.5062], ["O", 0.2477, 0.7207, 0.6829], ["O", 0.1734, 0.8045, 0.4364], ["O", 0.3973, 0.2261, 0.399], ["O", 0.135, 0.2974, 0.2135], ["O", 0.2848, 0.9008, 0.8523], ["O", 0.6219, 0.4382, 0.1783], ["Nb", 0.9643, 0.6153, 0.5963], ["O", 0.8807, 0.676, 0.468], ["Nb", 0.9398, 0.1069, 0.5948], ["O", 0.6739, 0.8277, 0.3396], ["Nb", 0.6363, 0.533, 0.0444], ["Nb", 0.6183, 0.4408, 0.3454], ["O", 0.9481, 0.344, 0.9142], ["O", 0.1475, 0.8602, 0.0507], ["O", 0.0485, 0.2233, 0.5174], ["O", 0.8354, 0.9708, 0.0575], ["Nb", 0.0688, 0.3261, 0.3913], ["Nb", 0.9022, 0.8287, 0.7848], ["O", 0.2803, 0.6818, 0.0987], ["O", 0.6195, 0.6148, 0.8891], ["O", 0.8091, 0.216, 0.1131], ["O", 0.3665, 0.1791, 0.1551], ["Nb", 0.0075, 0.9196, 0.0781], ["O", 0.4464, 0.0971, 0.8889], ["O", 0.7219, 0.6686, 0.0794], ["O", 0.6354, 0.9071, 0.1088], ["O", 0.1407, 0.3824, 0.7545], ["O", 0.9548, 0.2085, 0.3073], ["O", 0.1149, 0.5971, 0.5421], ["O", 0.3458, 0.3328, 0.6311], ["O", 0.2189, 0.3866, 0.4218], ["O", 0.5989, 0.1217, 0.0317], ["Ga", 0.6306, 0.935, 0.6294], ["O", 0.5531, 0.9915, 0.5034], ["O", 0.3847, 0.9623, 0.6726], ["Ga", 0.9885, 0.3557, 0.7572], ["Nb", 0.3729, 0.7925, 0.7381], ["Ga", 0.2931, 0.8214, 0.0026], ["O", 0.8006, 0.6831, 0.6938], ["O", 0.4572, 0.6333, 0.7316], ["O", 0.0267, 0.92, 0.2544], ["O", 0.6315, 0.5097, 0.6923], ["O", 0.5577, 0.8239, 0.7245], ["O", 0.3904, 0.7836, 0.5338], ["Ga", 0.4001, 0.9419, 0.5142], ["Nb", 0.3743, 0.5922, 0.2201], ["Ga", 0.8046, 0.1917, 0.353], ["O", 0.4815, 0.9937, 0.278], ["O", 0.7527, 0.8145, 0.8681], ["O", 0.2521, 0.1758, 0.7709], ["O", 0.7457, 0.8622, 0.5537], ["O", 0.6087, 0.6767, 0.5586], ["O", 0.0399, 0.0797, 0.0703], ["O", 0.9077, 0.7713, 0.1045], ["O", 0.4316, 0.417, 0.8357], ["O", 0.719, 0.0771, 0.2813], ["O", 0.5782, 0.2512, 0.7453], ["Ga", 0.3261, 0.0463, 0.7977], ["Ga", 0.7531, 0.8284, 0.0355], ["Ga", 0.6188, 0.9766, 0.3555], ["Nb", 0.3664, 0.364, 0.4787], ["O", 0.9067, 0.9683, 0.695], ["O", 0.978, 0.4402, 0.418], ["O", 0.7182, 0.3204, 0.3632], ["O", 0.2544, 0.5228, 0.8971], ["O", 0.9824, 0.8834, 0.9041], ["O", 0.6651, 0.0284, 0.7477], ["Ga", 0.4431, 0.0831, 0.0507], ["Ga", 0.4064, 0.5716, 0.8926], ["O", 0.2813, 0.4639, 0.1457], ["O", 0.447, 0.4725, 0.3099], ["Ga", 0.5067, 0.5521, 0.5934], ["O", 0.0501, 0.5593, 0.0815], ["Nb", 0.6499, 0.6829, 0.747], ["Nb", 0.2746, 0.3333, 0.8114], ["O", 0.2941, 0.9993, 0.4233], ["O", 0.8168, 0.1277, 0.5036], ["O", 0.7579, 0.2012, 0.8844], ["O", 0.0382, 1.0, 0.4973]]}, "run_times": ["r²SCAN and HSE06 on the channel's crystal in our DFT code (4 atoms): 11 s on 16 vCPUs (Intel Xeon).", "melt and quench of the insulator on the channel with PET-MAD, 10 runs (291 atoms): 817 to 1,413 s each on 16 vCPUs (AMD EPYC, Intel Xeon).", "r²SCAN relaxation of the stack in our DFT code, 10 runs (381 atoms): 419 to 1,259 s each on 16 vCPUs (AMD EPYC, Intel Xeon).", "melt, quench and vibrations of the glass with PET-MAD, on its energy's gradient, 6 runs (108 atoms): 2,719 to 3,807 s each on 4 vCPUs (AMD EPYC).", "r²SCAN relaxation of the glass in our DFT code, 6 runs (108 atoms): 128 to 1,104 s each on 16 vCPUs (AMD EPYC, Intel Xeon).", "levels of the glass in our DFT code, once with HSE06 and twice with dielectric-dependent PBE0, 6 runs (108 atoms): 348 to 615 s each on 16 vCPUs (AMD EPYC, Intel Xeon)."]}